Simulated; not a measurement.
{"series": "The ions of FeHₙ(CO), in the gas", "what_changes": "the number of H ligands, n", "about": "These values are gathered from the members' own records, and the series may have further members that aren't given here. A pair of members is compared in the methods that have both. The methods disagree on it if two put it in opposite orders, each by more than any stated margin, and it's otherwise too close to tell if one is within that margin. Signs are counted likewise. A percentage is null where the mean size is within the margin. Agreement between methods doesn't show that they're right.", "quantities": [{"quantity": "the vertical ionisation energy, in eV", "methods_and_checks": ["Single points in PySCF, in a triple-zeta basis with diffuse functions (quadruple zeta for CCSD(T)), on ωB97X-D3(BJ) structures, with a shared spin–orbit shift and, unless the value is vertical, zero-point energy. A member may never have been made. The check that follows covers only the members that are marked as within it. On 24 measured vertical ionisation energies of transition metals' compounds (d⁰ and d¹⁰ halides and oxides, metallocenes and two carbonyls), ωB97M-V is off by a mean of 0.22 eV (2.3%), which passes the limit of 5% that was set beforehand, as do its trends."], "members": [{"member": "Fe(CO)", "note": "The methods disagree on the spin of Fe(CO): in CCSD(T) the triplet, at the anion's structure, is 0.06 eV below the relaxed quintet that is given, in electronic energy. The methods disagree on the spin of Fe(CO): the triplet is lower in ωB97M-V, by up to 0.18 eV. The relaxed Fe(CO) is taken as the quintet in every method.", "ωB97M-V": 6.32, "PBE0-D3(BJ)": 6.69, "r²SCAN-D4": 6.99, "B2GP-PLYP-D3(BJ)": 6.58, "CCSD(T)": 6.65}, {"member": "FeH(CO)", "note": "In the reference determinant of B2GP-PLYP-D3(BJ), FeH(CO) is a mixture of spins (⟨S²⟩ is 4.07, against 3.75 for a pure quartet), which makes B2GP-PLYP-D3(BJ) less sure.", "ωB97M-V": 8.49, "PBE0-D3(BJ)": 8.54, "r²SCAN-D4": 8.85, "B2GP-PLYP-D3(BJ)": 8.68, "CCSD(T)": 8.4}, {"member": "FeH2(CO)", "note": "The methods disagree on the spin of FeH2(CO): the triplet is lower in r²SCAN-D4 and B2GP-PLYP-D3(BJ), by up to 0.25 eV. The relaxed FeH2(CO) is taken as the quintet in every method.", "ωB97M-V": 9.02, "PBE0-D3(BJ)": 8.85, "r²SCAN-D4": 8.87, "B2GP-PLYP-D3(BJ)": 8.88, "CCSD(T)": 8.81}], "agreement": {"margin": 0.05, "all methods": {"on_each_member's_sign": {"agree": 3, "disagree": 0}, "on_each_pair's_order": {"agree": 2, "disagree": 0, "too_close_to_tell": 1}}, "PBE0-D3(BJ) against ωB97M-V": {"on_each_member's_sign": {"agree": 3, "disagree": 0}, "on_each_pair's_order": {"agree": 3, "disagree": 0}, "mean_difference": 0.0833, "mean_absolute_difference_as_percent_of_the_mean_size": 2.5, "mean_absolute_difference_in_changes_between_members_as_percent_of_their_mean_size": 20.0}, "r²SCAN-D4 against ωB97M-V": {"on_each_member's_sign": {"agree": 3, "disagree": 0}, "on_each_pair's_order": {"agree": 2, "disagree": 0, "too_close_to_tell": 1}, "mean_difference": 0.293, "mean_absolute_difference_as_percent_of_the_mean_size": 5.0, "mean_absolute_difference_in_changes_between_members_as_percent_of_their_mean_size": 30.4}, "B2GP-PLYP-D3(BJ) against ωB97M-V": {"on_each_member's_sign": {"agree": 3, "disagree": 0}, "on_each_pair's_order": {"agree": 3, "disagree": 0}, "mean_difference": 0.103, "mean_absolute_difference_as_percent_of_the_mean_size": 2.5, "mean_absolute_difference_in_changes_between_members_as_percent_of_their_mean_size": 14.8}, "CCSD(T) against ωB97M-V": {"on_each_member's_sign": {"agree": 3, "disagree": 0}, "on_each_pair's_order": {"agree": 3, "disagree": 0}, "mean_difference": 0.01, "mean_absolute_difference_as_percent_of_the_mean_size": 2.6, "mean_absolute_difference_in_changes_between_members_as_percent_of_their_mean_size": 20.0}}}, {"quantity": "the adiabatic ionisation energy, in eV", "methods_and_checks": ["Single points in PySCF, in a triple-zeta basis with diffuse functions (quadruple zeta for CCSD(T)), on ωB97X-D3(BJ) structures, with a shared spin–orbit shift and, unless the value is vertical, zero-point energy. A member may never have been made. Each ion has the lowest form that any start reached. Other isomers weren't searched for, and may lie lower. The check that follows covers only the members that are marked as within it. On 23 measured adiabatic ionisation energies of transition metals' compounds (small oxides, carbonyls, Cp compounds and three monofluorides), ωB97M-V is off by a mean of 0.22 eV (2.9%), which passes the limit of 5% that was set beforehand, as do its trends."], "members": [{"member": "Fe(CO)", "note": "It's within the check. The methods disagree on the spin of Fe(CO): in CCSD(T) the triplet, at the anion's structure, is 0.06 eV below the relaxed quintet that is given, in electronic energy. The methods disagree on the spin of Fe(CO): the triplet is lower in ωB97M-V, by up to 0.18 eV. The relaxed Fe(CO) is taken as the quintet in every method. ωB97M-V is 0.40 eV from CCSD(T) for this value, so the main value is unsure.", "ωB97M-V": 6.3, "PBE0-D3(BJ)": 6.71, "r²SCAN-D4": 7.06, "B2GP-PLYP-D3(BJ)": 6.6, "CCSD(T)": 6.7}, {"member": "FeH(CO)", "note": "In the reference determinant of B2GP-PLYP-D3(BJ), FeH(CO) is a mixture of spins (⟨S²⟩ is 4.07, against 3.75 for a pure quartet), which makes B2GP-PLYP-D3(BJ) less sure.", "ωB97M-V": 7.65, "PBE0-D3(BJ)": 7.89, "r²SCAN-D4": 8.33, "B2GP-PLYP-D3(BJ)": 8.0, "CCSD(T)": 7.78}, {"member": "FeH2(CO)", "note": "FeH2(CO)⁺ has 1 new H–H contact at a bonding distance (0.78 Å). So this value isn't comparable with an intact ion's. The methods disagree on the spin of FeH2(CO): the triplet is lower in r²SCAN-D4 and B2GP-PLYP-D3(BJ), by up to 0.25 eV. The relaxed FeH2(CO) is taken as the quintet in every method.", "ωB97M-V": 6.46, "PBE0-D3(BJ)": 6.43, "r²SCAN-D4": 6.55, "B2GP-PLYP-D3(BJ)": 6.14, "CCSD(T)": 6.61}], "agreement": {"margin": 0.05, "all methods": {"on_each_member's_sign": {"agree": 3, "disagree": 0}, "on_each_pair's_order": {"agree": 2, "disagree": 1}}, "PBE0-D3(BJ) against ωB97M-V": {"on_each_member's_sign": {"agree": 3, "disagree": 0}, "on_each_pair's_order": {"agree": 2, "disagree": 1}, "mean_difference": 0.207, "mean_absolute_difference_as_percent_of_the_mean_size": 3.3, "mean_absolute_difference_in_changes_between_members_as_percent_of_their_mean_size": 32.6}, "r²SCAN-D4 against ωB97M-V": {"on_each_member's_sign": {"agree": 3, "disagree": 0}, "on_each_pair's_order": {"agree": 2, "disagree": 1}, "mean_difference": 0.51, "mean_absolute_difference_as_percent_of_the_mean_size": 7.5, "mean_absolute_difference_in_changes_between_members_as_percent_of_their_mean_size": 49.6}, "B2GP-PLYP-D3(BJ) against ωB97M-V": {"on_each_member's_sign": {"agree": 3, "disagree": 0}, "on_each_pair's_order": {"agree": 2, "disagree": 1}, "mean_difference": 0.11, "mean_absolute_difference_as_percent_of_the_mean_size": 4.8, "mean_absolute_difference_in_changes_between_members_as_percent_of_their_mean_size": 49.6}, "CCSD(T) against ωB97M-V": {"on_each_member's_sign": {"agree": 3, "disagree": 0}, "on_each_pair's_order": {"agree": 2, "disagree": 1}, "mean_difference": 0.227, "mean_absolute_difference_as_percent_of_the_mean_size": 3.3, "mean_absolute_difference_in_changes_between_members_as_percent_of_their_mean_size": 20.0}}}, {"quantity": "the adiabatic electron affinity, in eV", "methods_and_checks": ["Single points in PySCF, in a triple-zeta basis with diffuse functions (quadruple zeta for CCSD(T)), on ωB97X-D3(BJ) structures, with a shared spin–orbit shift and, unless the value is vertical, zero-point energy. A member may never have been made. Each ion has the lowest form that any start reached. Other isomers weren't searched for, and may lie lower. The check that follows covers only the members that are marked as within it. On 36 measured adiabatic electron affinities of transition metals' compounds (mostly oxides and carbonyls, with only two halides), ωB97M-V is off by a mean of 0.20 eV (9.8%), which passes the limit of 12% that was set beforehand, as do its trends."], "members": [{"member": "Fe(CO)", "note": "The methods disagree on the spin of Fe(CO): in CCSD(T) the triplet, at the anion's structure, is 0.06 eV below the relaxed quintet that is given, in electronic energy. The methods disagree on the spin of Fe(CO): the triplet is lower in ωB97M-V, by up to 0.18 eV. The relaxed Fe(CO) is taken as the quintet in every method. In ωB97M-V the neutral is 0.14 eV lower at the anion's structure than at its own, so it has a lower form. Its own record has more doubts.", "ωB97M-V": 0.97, "PBE0-D3(BJ)": 0.84, "r²SCAN-D4": 0.89, "B2GP-PLYP-D3(BJ)": 0.72, "CCSD(T)": 1.2}, {"member": "FeH(CO)", "note": "In the reference determinant of B2GP-PLYP-D3(BJ), FeH(CO) is a mixture of spins (⟨S²⟩ is 4.07, against 3.75 for a pure quartet), which makes B2GP-PLYP-D3(BJ) less sure. In ωB97M-V, FeH(CO)⁻ is a mixture of spins (⟨S²⟩ is 2.57, against 2.00 for a pure triplet), and no energy is corrected for that.", "ωB97M-V": 0.84, "PBE0-D3(BJ)": 0.8, "r²SCAN-D4": 0.89, "B2GP-PLYP-D3(BJ)": 0.23, "CCSD(T)": 1.07}, {"member": "FeH2(CO)", "note": "The methods disagree on the spin of FeH2(CO): the triplet is lower in r²SCAN-D4 and B2GP-PLYP-D3(BJ), by up to 0.25 eV. The relaxed FeH2(CO) is taken as the quintet in every method. In the reference determinant of CCSD(T), FeH2(CO)⁻ is a mixture of spins (⟨S²⟩ is 4.19, against 3.75 for a pure quartet), which makes CCSD(T) and B2GP-PLYP-D3(BJ) less sure.", "ωB97M-V": 1.63, "PBE0-D3(BJ)": 1.81, "r²SCAN-D4": 2.11, "B2GP-PLYP-D3(BJ)": 1.37, "CCSD(T)": 1.79}], "agreement": {"margin": 0.05, "all methods": {"on_each_member's_sign": {"agree": 3, "disagree": 0}, "on_each_pair's_order": {"agree": 2, "disagree": 0, "too_close_to_tell": 1}}, "PBE0-D3(BJ) against ωB97M-V": {"on_each_member's_sign": {"agree": 3, "disagree": 0}, "on_each_pair's_order": {"agree": 2, "disagree": 0, "too_close_to_tell": 1}, "mean_difference": 0.00333, "mean_absolute_difference_as_percent_of_the_mean_size": 10.2, "mean_absolute_difference_in_changes_between_members_as_percent_of_their_mean_size": 39.2}, "r²SCAN-D4 against ωB97M-V": {"on_each_member's_sign": {"agree": 3, "disagree": 0}, "on_each_pair's_order": {"agree": 2, "disagree": 0, "too_close_to_tell": 1}, "mean_difference": 0.15, "mean_absolute_difference_as_percent_of_the_mean_size": 17.7, "mean_absolute_difference_in_changes_between_members_as_percent_of_their_mean_size": 70.9}, "B2GP-PLYP-D3(BJ) against ωB97M-V": {"on_each_member's_sign": {"agree": 3, "disagree": 0}, "on_each_pair's_order": {"agree": 3, "disagree": 0}, "mean_difference": -0.373, "mean_absolute_difference_as_percent_of_the_mean_size": 32.6, "mean_absolute_difference_in_changes_between_members_as_percent_of_their_mean_size": 45.6}, "CCSD(T) against ωB97M-V": {"on_each_member's_sign": {"agree": 3, "disagree": 0}, "on_each_pair's_order": {"agree": 3, "disagree": 0}, "mean_difference": 0.207, "mean_absolute_difference_as_percent_of_the_mean_size": 18.0, "mean_absolute_difference_in_changes_between_members_as_percent_of_their_mean_size": 8.9}}}, {"quantity": "the peak of the total cross section for ionisation by electrons, in Å²", "methods_and_checks": ["The binary-encounter-Bethe (BEB) model, on PySCF's Hartree–Fock orbitals with its threshold moved to DFT's ionisation energy, or on G₀W₀'s levels from ωB97X-D3(BJ). Both have core potentials beyond Ne. On 1 measured peak cross section of a transition metal's compound, BEB on Hartree–Fock's levels is off by 0.30 Å² (2.0%), but that is too few to judge."], "members": [{"member": "Fe(CO)", "note": "The methods disagree on the spin of Fe(CO): in CCSD(T) the triplet, at the anion's structure, is 0.06 eV below the relaxed quintet that is given, in electronic energy. The methods disagree on the spin of Fe(CO): the triplet is lower in ωB97M-V, by up to 0.18 eV. The relaxed Fe(CO) is taken as the quintet in every method.", "BEB on Hartree–Fock's levels": 6.71, "BEB on G₀W₀'s levels": 7.75}, {"member": "FeH(CO)", "note": "In the reference determinant of B2GP-PLYP-D3(BJ), FeH(CO) is a mixture of spins (⟨S²⟩ is 4.07, against 3.75 for a pure quartet), which makes B2GP-PLYP-D3(BJ) less sure.", "BEB on Hartree–Fock's levels": 6.39, "BEB on G₀W₀'s levels": 7.73}, {"member": "FeH2(CO)", "note": "The methods disagree on the spin of FeH2(CO): the triplet is lower in r²SCAN-D4 and B2GP-PLYP-D3(BJ), by up to 0.25 eV. The relaxed FeH2(CO) is taken as the quintet in every method.", "BEB on Hartree–Fock's levels": 6.78, "BEB on G₀W₀'s levels": 7.6}], "agreement": {"BEB on G₀W₀'s levels against BEB on Hartree–Fock's levels": {"on_each_member's_sign": {"agree": 3, "disagree": 0}, "on_each_pair's_order": {"agree": 1, "disagree": 2}, "mean_difference": 1.07, "mean_absolute_difference_as_percent_of_the_mean_size": 16.1, "mean_absolute_difference_in_changes_between_members_as_percent_of_their_mean_size": 133.3}}}, {"quantity": "the mean static electronic polarisability, in Å³", "methods_and_checks": ["ωB97M-V without its VV10 term, in PySCF, with all electrons in x2c-TZVPPall and diffuse functions. The polarisability is the electronic part alone, from the dipole in small static fields. The check that follows covers only the members that are marked as within it. On 16 measured polarisabilities (of hydrides, halides, three metallocenes and OsO4), ωB97M-V is off by a mean of 0.31 Å³ (3.6%), which passes the limit of 6% that was set beforehand, as do its trends."], "members": [{"member": "Fe(CO)", "note": "The methods disagree on the spin of Fe(CO): in CCSD(T) the triplet, at the anion's structure, is 0.06 eV below the relaxed quintet that is given, in electronic energy. The methods disagree on the spin of Fe(CO): the triplet is lower in ωB97M-V, by up to 0.18 eV. The relaxed Fe(CO) is taken as the quintet in every method.", "ωB97M-V": 11.9}, {"member": "FeH(CO)", "note": "In the reference determinant of B2GP-PLYP-D3(BJ), FeH(CO) is a mixture of spins (⟨S²⟩ is 4.07, against 3.75 for a pure quartet), which makes B2GP-PLYP-D3(BJ) less sure.", "ωB97M-V": 7.86}, {"member": "FeH2(CO)", "note": "The methods disagree on the spin of FeH2(CO): the triplet is lower in r²SCAN-D4 and B2GP-PLYP-D3(BJ), by up to 0.25 eV. The relaxed FeH2(CO) is taken as the quintet in every method.", "ωB97M-V": 7.64}]}]}